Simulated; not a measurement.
{"series": "A molecule breaks one of a surface atom's bonds (the etchant: HBr; the proton's relay: none; the surface: Ge(110), with one H on each top Ge atom; the site: 1; the bond: to *Ge (a back bond); the atom's bonds to the solid: 3)", "what_changes": "the atom's end groups", "about": "These values are gathered from the members' own records, and the series may have further members that aren't given here. A pair of members is compared in the methods that have both. The methods disagree on it if two put it in opposite orders, each by more than any stated margin, and it's otherwise too close to tell if one is within that margin. Signs are counted likewise. A percentage is null where the mean size is within the margin. Agreement between methods doesn't show that they're right.", "quantities": [{"quantity": "the barrier from the lowest earlier minimum on the surface to the saddle, in eV", "methods_and_checks": ["Plane-wave PAW DFT on slabs in VASP 6.6.1, with no zero-point terms. A learned potential proposed the structures, r²SCAN+rVV10 converged them, and any other method is a single point on those. Where 17 saddles from the same search were set against experiments, mostly for small molecules on silicon and metals, r²SCAN+rVV10's energy from the gas was off by 0.38 eV on average (70% of their mean size), and too low in 16. Against seven measured activation energies of eliminations from silanes, halodisilanes and germanes in the gas, r²SCAN+rVV10 with zero-point terms was off by 0.18 eV on average (8%), and missed our mark on the changes between like reactions (0.28 eV off, or about 100% of their mean size). On those molecules ωB97M-V (7%) and CCSD(T) (5%) met our marks. The highest step of one atom's removal didn't predict the measured activation energies of eight whole etches of Si and SiO₂, and missed our mark. Three of those, all by halogens or their atoms, had a stage for which no path to a stable product was found, and the other five were off by 0.8 eV on average (about 80%). These checks, and any counts of repeated searches, are from calculations in our DFT code, another code. The quickest 26 of 28 steps that were searched afresh in both codes had the same sort of outcome, though in one a search found only a part of the path. Their r²SCAN+rVV10 barriers and other energies differed by a mean 0.018 eV (under 2%), and by at most 0.05 eV but for two reaction energies (0.13 and 0.28 eV), whose searches probably found different products. The other 2 weren't compared. RPBE has no dispersion term, so can put a state that dispersion binds, as it does a large adsorbed molecule, far too high. The methods' agreement is therefore also counted without it. A value “on a cluster” is a hybrid's on the slab, corrected to the named method on a cluster that is cut from it, and so isn't independent of that hybrid's."], "agreement": {"margin": 0.03, "all methods but RPBE and ωB97M-V on a cluster": {"on_each_pair's_order": {"agree": 0, "disagree": 0, "too_close_to_tell": 1}}, "all methods": {"on_each_pair's_order": {"agree": 0, "disagree": 0, "too_close_to_tell": 1}}, "HSE06-D3(BJ) against r²SCAN+rVV10": {"on_each_pair's_order": {"agree": 0, "disagree": 0, "too_close_to_tell": 1}, "mean_difference": 0.065, "mean_absolute_difference_as_percent_of_the_mean_size": 3.4}, "rev-vdW-DF2 against r²SCAN+rVV10": {"on_each_pair's_order": {"agree": 0, "disagree": 0, "too_close_to_tell": 1}, "mean_difference": -0.18, "mean_absolute_difference_as_percent_of_the_mean_size": 9.3}, "RPBE against r²SCAN+rVV10": {"on_each_pair's_order": {"agree": 0, "disagree": 0, "too_close_to_tell": 1}, "mean_difference": 0.195, "mean_absolute_difference_as_percent_of_the_mean_size": 10.1}, "ωB97M-V on a cluster against r²SCAN+rVV10": {"on_each_pair's_order": {"agree": 0, "disagree": 0, "too_close_to_tell": 1}, "mean_difference": 0.3, "mean_absolute_difference_as_percent_of_the_mean_size": 15.5}}}, {"quantity": "the largest rise on the whole way from the reactants to the products, any desorption included, in eV", "methods_and_checks": ["Plane-wave PAW DFT on slabs in VASP 6.6.1, with no zero-point terms. A learned potential proposed the structures, r²SCAN+rVV10 converged them, and any other method is a single point on those. Where 17 saddles from the same search were set against experiments, mostly for small molecules on silicon and metals, r²SCAN+rVV10's energy from the gas was off by 0.38 eV on average (70% of their mean size), and too low in 16. Against seven measured activation energies of eliminations from silanes, halodisilanes and germanes in the gas, r²SCAN+rVV10 with zero-point terms was off by 0.18 eV on average (8%), and missed our mark on the changes between like reactions (0.28 eV off, or about 100% of their mean size). On those molecules ωB97M-V (7%) and CCSD(T) (5%) met our marks. The highest step of one atom's removal didn't predict the measured activation energies of eight whole etches of Si and SiO₂, and missed our mark. Three of those, all by halogens or their atoms, had a stage for which no path to a stable product was found, and the other five were off by 0.8 eV on average (about 80%). These checks, and any counts of repeated searches, are from calculations in our DFT code, another code. The quickest 26 of 28 steps that were searched afresh in both codes had the same sort of outcome, though in one a search found only a part of the path. Their r²SCAN+rVV10 barriers and other energies differed by a mean 0.018 eV (under 2%), and by at most 0.05 eV but for two reaction energies (0.13 and 0.28 eV), whose searches probably found different products. The other 2 weren't compared. RPBE has no dispersion term, so can put a state that dispersion binds, as it does a large adsorbed molecule, far too high. The methods' agreement is therefore also counted without it. A value “on a cluster” is a hybrid's on the slab, corrected to the named method on a cluster that is cut from it, and so isn't independent of that hybrid's."], "agreement": {"margin": 0.03, "all methods but RPBE and ωB97M-V on a cluster": {"on_each_pair's_order": {"agree": 0, "disagree": 0, "too_close_to_tell": 1}}, "all methods": {"on_each_pair's_order": {"agree": 0, "disagree": 0, "too_close_to_tell": 1}}, "HSE06-D3(BJ) against r²SCAN+rVV10": {"on_each_pair's_order": {"agree": 0, "disagree": 0, "too_close_to_tell": 1}, "mean_difference": 0.065, "mean_absolute_difference_as_percent_of_the_mean_size": 3.4}, "rev-vdW-DF2 against r²SCAN+rVV10": {"on_each_pair's_order": {"agree": 0, "disagree": 0, "too_close_to_tell": 1}, "mean_difference": -0.18, "mean_absolute_difference_as_percent_of_the_mean_size": 9.3}, "RPBE against r²SCAN+rVV10": {"on_each_pair's_order": {"agree": 0, "disagree": 0, "too_close_to_tell": 1}, "mean_difference": 0.215, "mean_absolute_difference_as_percent_of_the_mean_size": 11.1}, "ωB97M-V on a cluster against r²SCAN+rVV10": {"on_each_pair's_order": {"agree": 0, "disagree": 0, "too_close_to_tell": 1}, "mean_difference": 0.3, "mean_absolute_difference_as_percent_of_the_mean_size": 15.5}}}, {"quantity": "the saddle's energy from the gas, in eV", "methods_and_checks": ["Plane-wave PAW DFT on slabs in VASP 6.6.1, with no zero-point terms. A learned potential proposed the structures, r²SCAN+rVV10 converged them, and any other method is a single point on those. Where 17 saddles from the same search were set against experiments, mostly for small molecules on silicon and metals, r²SCAN+rVV10's energy from the gas was off by 0.38 eV on average (70% of their mean size), and too low in 16. Against seven measured activation energies of eliminations from silanes, halodisilanes and germanes in the gas, r²SCAN+rVV10 with zero-point terms was off by 0.18 eV on average (8%), and missed our mark on the changes between like reactions (0.28 eV off, or about 100% of their mean size). On those molecules ωB97M-V (7%) and CCSD(T) (5%) met our marks. The highest step of one atom's removal didn't predict the measured activation energies of eight whole etches of Si and SiO₂, and missed our mark. Three of those, all by halogens or their atoms, had a stage for which no path to a stable product was found, and the other five were off by 0.8 eV on average (about 80%). These checks, and any counts of repeated searches, are from calculations in our DFT code, another code. The quickest 26 of 28 steps that were searched afresh in both codes had the same sort of outcome, though in one a search found only a part of the path. Their r²SCAN+rVV10 barriers and other energies differed by a mean 0.018 eV (under 2%), and by at most 0.05 eV but for two reaction energies (0.13 and 0.28 eV), whose searches probably found different products. The other 2 weren't compared. RPBE has no dispersion term, so can put a state that dispersion binds, as it does a large adsorbed molecule, far too high. The methods' agreement is therefore also counted without it. A value “on a cluster” is a hybrid's on the slab, corrected to the named method on a cluster that is cut from it, and so isn't independent of that hybrid's."], "agreement": {"margin": 0.03, "all methods but RPBE and ωB97M-V on a cluster": {"on_each_pair's_order": {"agree": 1, "disagree": 0}}, "all methods": {"on_each_pair's_order": {"agree": 1, "disagree": 0}}, "HSE06-D3(BJ) against r²SCAN+rVV10": {"on_each_pair's_order": {"agree": 1, "disagree": 0}, "mean_difference": 0.01, "mean_absolute_difference_as_percent_of_the_mean_size": 0.6}, "rev-vdW-DF2 against r²SCAN+rVV10": {"on_each_pair's_order": {"agree": 1, "disagree": 0}, "mean_difference": -0.205, "mean_absolute_difference_as_percent_of_the_mean_size": 11.7}, "RPBE against r²SCAN+rVV10": {"on_each_pair's_order": {"agree": 1, "disagree": 0}, "mean_difference": 0.39, "mean_absolute_difference_as_percent_of_the_mean_size": 22.3}, "ωB97M-V on a cluster against r²SCAN+rVV10": {"on_each_pair's_order": {"agree": 1, "disagree": 0}, "mean_difference": 0.305, "mean_absolute_difference_as_percent_of_the_mean_size": 17.4}}}, {"quantity": "the adsorption energy, in eV", "methods_and_checks": ["Plane-wave PAW DFT on slabs in VASP 6.6.1, with no zero-point terms. A learned potential proposed the structures, r²SCAN+rVV10 converged them, and any other method is a single point on those. Where 17 saddles from the same search were set against experiments, mostly for small molecules on silicon and metals, r²SCAN+rVV10's energy from the gas was off by 0.38 eV on average (70% of their mean size), and too low in 16. Against seven measured activation energies of eliminations from silanes, halodisilanes and germanes in the gas, r²SCAN+rVV10 with zero-point terms was off by 0.18 eV on average (8%), and missed our mark on the changes between like reactions (0.28 eV off, or about 100% of their mean size). On those molecules ωB97M-V (7%) and CCSD(T) (5%) met our marks. The highest step of one atom's removal didn't predict the measured activation energies of eight whole etches of Si and SiO₂, and missed our mark. Three of those, all by halogens or their atoms, had a stage for which no path to a stable product was found, and the other five were off by 0.8 eV on average (about 80%). These checks, and any counts of repeated searches, are from calculations in our DFT code, another code. The quickest 26 of 28 steps that were searched afresh in both codes had the same sort of outcome, though in one a search found only a part of the path. Their r²SCAN+rVV10 barriers and other energies differed by a mean 0.018 eV (under 2%), and by at most 0.05 eV but for two reaction energies (0.13 and 0.28 eV), whose searches probably found different products. The other 2 weren't compared. RPBE has no dispersion term, so can put a state that dispersion binds, as it does a large adsorbed molecule, far too high. The methods' agreement is therefore also counted without it. A value “on a cluster” is a hybrid's on the slab, corrected to the named method on a cluster that is cut from it, and so isn't independent of that hybrid's."], "agreement": {"margin": 0.03, "all methods but RPBE and ωB97M-V on a cluster": {"on_each_pair's_order": {"agree": 1, "disagree": 0}}, "all methods": {"on_each_pair's_order": {"agree": 1, "disagree": 0}}, "HSE06-D3(BJ) against r²SCAN+rVV10": {"on_each_pair's_order": {"agree": 1, "disagree": 0}, "mean_difference": -0.055, "mean_absolute_difference_as_percent_of_the_mean_size": 29.7}, "rev-vdW-DF2 against r²SCAN+rVV10": {"on_each_pair's_order": {"agree": 1, "disagree": 0}, "mean_difference": -0.02, "mean_absolute_difference_as_percent_of_the_mean_size": 10.8}, "RPBE against r²SCAN+rVV10": {"on_each_pair's_order": {"agree": 1, "disagree": 0}, "mean_difference": 0.2, "mean_absolute_difference_as_percent_of_the_mean_size": 108.1}, "ωB97M-V on a cluster against r²SCAN+rVV10": {"on_each_pair's_order": {"agree": 1, "disagree": 0}, "mean_difference": 0.005, "mean_absolute_difference_as_percent_of_the_mean_size": 2.7}}}, {"quantity": "the reaction energy, in eV"}]}